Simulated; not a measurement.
{"formula": "Ti5CuGa4", "space_group": "P4/mmm", "property": "orbital make-up of the electronic states", "method": {"name": "r²SCAN, with Löwdin's projections of the states", "program": "our DFT code", "known_error": "In our tests on 61 crystals, our DFT code and VASP agreed within 0.05 eV on a centre and 1 point on a share nine times in ten, but another choice of orbitals often changes a share by 10 to 60% of itself, and typically moves a centre by 0.1 eV, or by 0.3 for an early metal's d and 0.7 for a metal's p."}, "notes": ["Our DFT code projects the states on free atoms' orbitals, made orthogonal by Löwdin's method, and our own script averages over energy, so counts and shares are approximate.", "A shell's centre is the mean energy of the middle 80% of its filled states, over all its element's atoms, and its marks are the means around their 10% and 90% points. Its count includes its share of the bonds, so a formally empty shell has one too.", "Energies are from the Fermi level, and states are counted down to −12 eV, or −17 for Ti 3d, Ga 4s and Ga 4p. A shell may have gaps between its marks, so its centre is a mean and needn't be a level. Weight in a distant band can pull a mark far out, and the centre too.", "Densities of states are of both spins, and are converged to about 5%, except beside narrow peaks and in dips. Those at the Fermi level are averaged over about 0.1 eV, so beside a steep edge they take in its tail.", "The rest of the states lies in shells that aren't named, such as most elements' outer s, or in no orbital, as between the atoms. Most metals' empty p shells aren't projected on, so their neighbours' counts and shares take in part of that weight.", "The remaining notes are on the crystal's structure and ground state.", "r²SCAN can give a metal moments that are too large, or that the real one lacks, and can choose the wrong order."], "caution": "The crystal's structure or ground state is in some doubt; see the notes after the results.", "structure": {"cell": {"a": 2.791, "c": 19.521}, "sites": [["Ti", "1a", 0, 0, 0], ["Ti", "2g", 0, 0, 0.2033], ["Ti", "2g", 0, 0, 0.406], ["Cu", "1d", 0.5, 0.5, 0.5], ["Ga", "2h", 0.5, 0.5, 0.1016], ["Ga", "2h", 0.5, 0.5, 0.3043]], "relaxed_in": "r²SCAN", "starting_structure": "a calculated one from the Alexandria database"}, "values": {"filled_shells": {"Ti 3d": {"electrons_per_atom": 3.0, "centre_eV": -1.57, "lower_mark_eV": -4.5, "upper_mark_eV": -0.3}, "Cu 3d": {"electrons_per_atom": 9.6, "centre_eV": -3.41, "lower_mark_eV": -4.1, "upper_mark_eV": -2.4}, "Ga 4s": {"electrons_per_atom": 1.1, "centre_eV": -7.02, "lower_mark_eV": -9.7, "upper_mark_eV": -3.4}, "Ga 4p": {"electrons_per_atom": 2.4, "centre_eV": -3.29, "lower_mark_eV": -7.7, "upper_mark_eV": -1.1}}, "states_at_the_fermi_level_per_eV_per_atom": 0.49, "mean_states_per_eV_per_atom_in_ranges_from_the_fermi_level": {"−1.5 to 0 eV": 0.71, "−0.3 to 0 eV": 0.58, "0 to 0.3 eV": 0.54, "0 to 1.5 eV": 0.69}, "shares_at_the_fermi_level_percent": {"Ti 3d": 81, "Ga 4p": 9, "Cu 3d": 2, "Ga 4s": 1, "the rest": 7}, "states_at_the_fermi_level_per_eV_per_atom_of_its_element": {"Ti 3d": 0.8, "Cu 3d": 0.11, "Ga 4s": 0.009, "Ga 4p": 0.11}}, "ground_state": {"method": "r²SCAN", "program": "our DFT code", "energy_above_hull_meV_per_atom": 31, "magnetic_order": "antiferromagnetic"}, "notes_on_the_results": {"notes": ["Within 1.5 eV of the Fermi level the density of states, per eV and atom and averaged over about 0.1 eV, is highest (0.99) at the upper end of that range. Within 1.5 eV of the Fermi level it is lowest (0.49) at the Fermi level.", "The remaining notes are on the crystal's structure and ground state.", "In its magnetic order, a distortion strains the crystal by up to 0.3% and shifts atoms by up to 0.02 Å, which is averaged out in the structure that is given."]}, "run_times": {"this_property": ["Our DFT code, r²SCAN single point with density of states (40 atoms, 156 k-points, 552-point k-mesh for the density of states, spin-polarised): 11 min on 16 vCPUs (Intel Xeon)."]}}